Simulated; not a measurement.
{"property": "migration barrier of a dopant or an impurity", "host": "GaP", "host_structure": "zinc-blende", "guest": "B", "defect": "interstitial B", "charge": -1, "unpaired_electrons": 0, "choice_of_charge": "A rough first look in r²SCAN tried the charges +3, +1 and −1. This one was taken as the lowest of those over part of the gap. It needn't be the stable one at a given Fermi level.", "definition": "The highest point of the lowest path that was found on which the guest can travel without end in at least one direction, counted from the defect's lowest form (a form is a relaxed local minimum), at a fixed charge and spin. As for diffusion in equilibrium, the path needn't pass through that form, though a guest that starts there has to get out of it first. The guest may take a host atom's site while that atom stays beside it (within 3.3 Å for the lowest form, unless the path has a lower one, and about 4.7 Å on the way, or 0.3 Å more in the larger cell). It leaves out the energy to form the defect, and any trapping at others.", "method": "Plane-wave PAW DFT in our DFT code, on the host's r²SCAN lattice, with the supercell fixed and all atoms free. Forms were relaxed from many starts and joined by climbing-image elastic bands, in r²SCAN at 420 eV, in 64 sites with 2×2×2 k-points. The search then went on from its low forms and hops in 216 sites with one mean-value k-point. In all it took 185 relaxations and 159 bands in r²SCAN. r²SCAN's barrier is from single points on the deciding structures, at 520 eV with 2×2×2 k-points. HSE06's adds to each of those the change from r²SCAN to HSE06 in the 64-site cell, where both relaxed the forms and the bands. HSE06 had no search of its own. The barrier has no spin polarisation. Single points at 420 eV, with the searches' k-points, then tested the lowest form and the highest saddle against r²SCAN's triplet and, if that lay under 2.5 eV above, against a start with opposite spins. Warnings about magnetism can come from those. A charged cell has a uniform background, and no correction, which would nearly cancel in a barrier. There is no zero-point, thermal, spin–orbit or added dispersion term.", "known_errors": "Against measured barriers of interstitials, r²SCAN missed 13 in covalent semiconductors, mostly silicon, by 0.11 eV on average (at worst 0.75 too low); 5 of H, Li and He in TiO₂, SnO₂ and In₂O₃ by 0.42 eV on average (at worst 1.15 too low); and 10 loosely measured ones, most in nitrides, by 0.43 eV on average (at worst 1.15 too low). HSE06 did about as well. None was of a halogen or in HfO₂, ZrO₂ or Al₂O₃, and a measured barrier can include trapping or be along a harder direction. The search can miss a lower form or path. A second one, with other random starts and twice the effort, moved 3 of 97 barriers by over 0.1 eV. VASP, on the same structures, came within 0.02 eV of 18 r²SCAN barriers of closed-shell defects in hosts with a gap, on average, and 0.11 at worst.", "migration_barrier_eV": {"r2SCAN": 0.9, "HSE06": 0.91}, "r2SCAN_barrier_is_for_travel": "in all three dimensions", "directions": {"about": "These are r²SCAN's as relaxed, and those by extent count from form A. Directions and planes are in the conventional cell, and stand for their equivalents, which together may span more dimensions than one path does. All but the lowest had a lighter search, and so are upper bounds.", "r2SCAN_barriers_by_extent_of_travel_eV": {"in all three dimensions": 0.86}}, "path": {"about": "Structures and energies here are r²SCAN's as relaxed, before the final single points, and energies count from form A. A letter stands for all of a form's copies by symmetry, and a hop may be taken either way. Up to five of the lowest forms are listed, with those on the path. Other atoms than those named may lie well off their sites.", "forms": {"A": {"r2SCAN_energy_eV": 0.0, "is": "B 0.7 Å from a site of Ga, with a displaced P atom 1.8 Å from it, and a host atom on another element's site. Nearest to the guest are 3 P at 1.83 to 1.95 Å."}, "B": {"r2SCAN_energy_eV": 0.02, "is": "B 0.7 Å from a site of P, with a displaced P atom 1.8 Å from it. Nearest to the guest are 1 P at 1.83 Å and 2 Ga at 2.02 to 2.03 Å."}, "C": {"r2SCAN_energy_eV": 0.02, "is": "B between the sites. Nearest to the guest are 2 P at 1.94 Å and 2 Ga at 1.98 to 2.17 Å."}, "D": {"r2SCAN_energy_eV": 0.39, "is": "B on a site of P, with a displaced P atom 2.0 Å from it. Nearest to the guest are 1 P at 1.99 Å and 4 Ga at 2.09 to 2.36 Å."}, "E": {"r2SCAN_energy_eV": 0.48, "is": "B 0.7 Å from a site of Ga, with a displaced Ga atom 2.0 Å from it. Nearest to the guest are 3 P at 1.95 to 2.01 Å and 1 Ga at 2.05 Å."}, "F": {"r2SCAN_energy_eV": 0.64, "is": "B between the sites. Nearest to the guest are 2 P at 1.94 to 1.96 Å and 2 Ga at 1.96 to 2.12 Å."}, "G": {"r2SCAN_energy_eV": 0.68, "is": "B between the sites. Nearest to the guest are 1 P at 1.85 Å, 1 Ga at 1.96 Å and 1 Ga at 2.16 Å."}}, "hops": [{"hop": 1, "between": ["C", "C"], "largest_moves": "Ga by 1.3 Å, Ga by 1.3 Å and B by 1.2 Å", "r2SCAN_energies_along_it_eV": [0.04, 0.38, 0.71, 0.77, 0.71, 0.37, 0.04]}, {"hop": 2, "between": ["C", "C"], "largest_moves": "B by 1.7 Å", "r2SCAN_energies_along_it_eV": [0.04, 0.29, 0.83, 0.82, 0.28, 0.02]}, {"hop": 3, "between": ["F", "C"], "largest_moves": "Ga by 1.3 Å", "r2SCAN_energies_along_it_eV": [0.64, 0.74, 0.68, 0.32, 0.02]}, {"hop": 4, "between": ["F", "G"], "largest_moves": "B by 0.8 Å", "r2SCAN_energies_along_it_eV": [0.64, 0.7, 0.86, 0.77, 0.71], "is_the_highest": true}, {"hop": 5, "between": ["C", "G"], "largest_moves": "B by 0.8 Å", "r2SCAN_energies_along_it_eV": [0.04, 0.15, 0.54, 0.77, 0.74]}], "a_sequence_of_hops_that_repeats": [1, 2, 3, 4, 5], "at_the_highest_saddle": "Nearest to the guest are 1 P at 1.90 Å and 2 Ga at 1.95 to 2.10 Å.", "r2SCAN_top_of_the_lowest_path_found_that_passes_through_A_as_relaxed_eV": 1.39}, "r2SCAN_as_relaxed_by_sites_in_the_supercell_eV": {"64": 0.93, "216": 0.86, "64, for the larger cell's form and saddle": 0.9}, "structures": {"about": "The cells are the host's r²SCAN ones. The atoms are those within 4.5 Å of the guest, in Å from it, as r²SCAN relaxed them. The saddle needn't lie beside the lowest form.", "space_group": "F-43m (216)", "conventional_cell_ang": [[5.451, 0.0, 0.0], [0.0, 5.451, 0.0], [0.0, 0.0, 5.451]], "supercell_ang": [[0.0, -16.353, 0.0], [-16.353, 0.0, 0.0], [0.0, 0.0, -16.353]], "lowest_form": ["B 0.00 0.00 0.00", "P 1.60 -0.89 -0.11", "P -0.69 1.20 1.36", "P -0.91 -1.20 -1.24", "Ga 2.01 1.23 -1.08", "P 2.43 -1.54 1.75", "Ga -2.06 2.69 0.13", "Ga -2.06 -2.73 0.14", "Ga -2.20 0.02 -2.70", "Ga -2.03 -0.06 2.85", "Ga 0.73 -2.61 -2.40", "Ga 0.62 2.57 -2.51", "Ga 0.74 2.58 2.78", "P -3.46 1.35 -1.23", "P -3.43 -1.42 1.53", "Ga 0.76 -2.78 2.90", "P -0.73 1.32 -3.98", "Ga 3.42 -0.03 -2.56", "P -0.69 4.05 -1.21", "Ga 3.40 2.64 0.23", "P -0.62 -4.08 1.49", "P -0.64 -1.41 4.22"], "highest_saddle": ["B 0.00 0.00 0.00", "P -0.50 0.70 1.69", "Ga 1.78 -0.80 0.09", "Ga -1.07 -0.24 -1.80", "P -0.09 -2.22 -0.95", "Ga -1.72 2.16 0.34", "P 2.91 0.68 -1.27", "P -3.02 0.75 -1.02", "Ga 1.29 2.00 -2.40", "P -0.16 3.33 -1.03", "Ga -1.65 -0.76 3.08", "Ga 1.15 1.91 2.95", "P -0.09 0.65 -3.73", "Ga -1.51 -3.52 0.33", "P 2.72 -2.14 1.69", "P -2.91 -2.12 1.65", "Ga -4.27 -0.73 0.30", "Ga 1.26 -3.47 -2.40", "P 2.57 3.30 1.62"]}, "warnings_in_any_run_including_those_set_aside": {"cutoff_below_recommended": "The cutoff of 420 eV is below the recommended 500 eV.", "barrier_in_doubt": "The path is highest at an end point, so it has no barrier, to the accuracy of force_tolerance.", "neb_end_point": "The first end point is at least 0.640 eV higher than another geometry on the same side of the energy maximum, so the barrier from this end point is underestimated.", "lost_moment": "An atom or the cell lost its initial magnetic moment."}, "run_times": ["a first look at one charge, with several r²SCAN relaxations side by side, in our DFT code (65 atoms): 650 s on 16 vCPUs (AMD EPYC).", "a stretch of the search, which is many r²SCAN relaxations and elastic bands, in our DFT code, 10 runs (65 to 217 atoms): 3,624 to 7,211 s each on 16 vCPUs (AMD EPYC).", "r²SCAN single point, in our DFT code, 2 runs (65 atoms): 48 to 51 s each on 16 vCPUs (AMD EPYC).", "r²SCAN single point, at the higher cutoff and on the finer mesh, in our DFT code, 7 runs (217 atoms): 295 to 419 s each on 16 vCPUs (AMD EPYC).", "relaxations in r²SCAN and then in HSE06, in our DFT code, 2 runs (65 atoms): 187 to 191 s each on 16 vCPUs (AMD EPYC).", "elastic bands in r²SCAN and then in HSE06, with their ends' relaxations, in our DFT code, 5 runs (65 atoms): 519 to 1,149 s each on 16 vCPUs (AMD EPYC).", "HSE06 single point, in our DFT code (65 atoms): 140 s on 16 vCPUs (AMD EPYC).", "r²SCAN single points that test a closed shell against spin-polarised states, in our DFT code (217 atoms): 685 s on 16 vCPUs (AMD EPYC).", "r²SCAN and HSE06 single points that test a closed shell against spin-polarised states, in our DFT code, 2 runs (65 atoms): 850 to 927 s each on 16 vCPUs (AMD EPYC)."]}